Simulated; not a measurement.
{"formula": "Sc2Si3", "space_group": "Fdd2", "property": "optical response and colour of a metal", "method": {"name": "r²SCAN", "program": "dft", "known_error": "In our tests on 21 metals, its reflectance near 633 nm missed the measured one by 4 percentage points in the median, but by 19 to 28 in copper, TiN and AuAl₂, and in an earlier test by 38 in VN."}, "notes": ["The spectrum is that of independent particles, without local fields or spin–orbit coupling. The free electrons' damping isn't calculated, but taken as 0.1 eV. The transitions between bands are smeared by 0.1 eV, and their lifetimes, which would smooth peaks and dips, are left out.", "A reflectance is a flat surface's at normal incidence, and the colour is that of its mirror reflection in daylight. They and ε are means over polarisations. The film is free-standing and has that mean ε, and the sunlight is AM1.5G. The sphere is far smaller than the wavelength, and a value for a range is a mean over photon energy.", "The lowest plasmon is taken as the first energy at which ε₁ rises through zero with an ε₂ under 2, or under 5 if that zero is sharp. The strongest peak of energy loss can lie far higher. Over 8 eV ε₁ often grazes zero, so the plasmon can be many eV wide, and another zero could have counted. Its energy hasn't been tested against measurement."], "structure": {"cell": {"a": 9.038, "b": 13.715, "c": 5.326}, "sites": [["Sc", "16b", 0.0728, 0.1988, 0], ["Si", "8a", 0, 0, 0.1548], ["Si", "16b", 0.0723, 0.1203, 0.5019]], "relaxed_in": "r²SCAN", "starting_structure": "a calculated one from the Alexandria database"}, "values": {"unscreened_plasma_energy_of_free_electrons_eV": 2.98, "least_unscreened_plasma_energy_over_polarisations_eV": 2.48, "polarisation_of_plasmon_and_onset": "along a", "lowest_plasmon_eV": 17.26, "interband_onset_eV": null, "reflectance_percent": {"450 nm": 54, "550 nm": 56, "633 nm": 57, "650 nm": 57}, "permittivity_at_633_nm": {"ε1": 1.2, "ε2": 26}, "interband_ε2": {"0.5 eV": 48, "0.75 eV": 59, "1 eV": 48, "1.25 eV": 37, "1.5 eV": 30, "2 eV": 25, "3 eV": 17, "5 eV": 12}, "colour_CIELAB": {"L*": 80, "a*": -1, "b*": 2, "C*": 2}, "sunlight_absorbed_by_an_opaque_piece_percent": 41, "daylight_through_a_10_nm_film_percent": 18, "width_of_hyperbolic_range_eV": 0.0, "absorption_of_a_small_sphere_in_water_um2_per_um3": {"400 to 700 nm": 12, "700 to 1350 nm": 4.1}, "mean_interband_ε2_from_800_to_2500_nm": 45}, "ground_state": {"method": "r²SCAN", "program": "dft", "energy_above_hull_meV_per_atom": 87, "magnetic_order": "none"}, "notes_on_the_results": {"notes": ["The free electrons' plasma energy is 2.98 eV (3.3 along a, 2.5 along b and 3.1 along c). The plasmon is given for light polarised along a, where the crystal conducts best. That polarisation's ε₁ first rises through zero at 0.55 eV, but with an ε₂ of 69 that is too damped to count as a plasmon. The lowest zero that is sharp, or has little loss, is the plasmon at 17.26 eV.", "For light polarised along a, the ε₂ of the transitions between bands is already over 1 at 0.3 eV, the lowest energy that is looked at, so no onset is given. A clear window, in which it stays under 1 just above the plasmon, is looked for only where the plasmon lies under 5 eV.", "At 633 nm, by axis, ε is −4.5 + 28i along a, 2.8 + 25i along b and 5.5 + 24i along c. Depending on the polarisation, it reflects 62% along a, 55% along b and 54% along c, a contrast of 8 points.", "The absorption of a small sphere of it in water has no strong, clear peak between 0.5 and 5 eV, but rises to 45 μm² per μm³ by 5 eV. The sphere's plasmon needs ε₁ near −3.5 and a small ε₂.", "From 1.77 eV to 3.42 eV, ε₁ is negative for one polarisation and positive for another, and that is the widest of several such stretches. But to count as hyperbolic it has to be larger in size than ε₂ in both, and no such range is 0.05 eV wide. Within that stretch it comes nearest at 2.00 eV, where ε is −4.3 + 27i along a, 3.4 + 24i along b and 5.2 + 24i along c."]}, "run_times": {"this_property": ["r²SCAN single point with independent-particle optics (10 atoms, 384 k-points, 70 empty bands): 20 min on 4 vCPUs (AMD EPYC)."]}}